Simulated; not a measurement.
{"formula": "Zr4PN3", "space_group": "P6_3/mmc", "property": "relaxed structure and formation energy", "method": {"name": "r²SCAN", "program": "dft", "known_error": "On compounds other than oxides and halides in our tests, it missed measured formation enthalpies by 0.06 eV per atom and volumes by 1.6% on average. Its competing phases and elements may have used any of our builds. Put on one zero, their energies agreed within 0.13 meV per atom in nine of ten, but about one magnetic run in fifty ended in another state."}, "notes": ["A learned potential took the relaxation's first steps, and DFT finished it. No distortion of lower symmetry was looked for, except any that an order of spins or orbitals brings, so the crystal may be unstable against one.", "The hull is built from a list of measured and predicted phases of these elements, in the same method. Most of those were relaxed by a learned potential and then loosely by DFT, which in a few left the potential's cell as it was.", "In our tests the cohesive energies of 22 transition metals missed by 0.4 eV per atom on average, and a compound carries its elements' errors in proportion.", "The states at the Fermi level are averaged over about 0.1 eV.", "A label such as Zr1 counts that element's sites, in the structure's order.", "The formation energy is relative to ω-Zr (lower in r²SCAN than its usual form), black P (measured enthalpies usually start from red P or else from white P, which lies higher) and N₂ molecules.", "Our list of phases has no other structure of this formula, so none was compared."], "values": {"formation_energy_eV_per_atom": -1.769, "energy_above_hull_meV_per_atom": 85, "cohesive_energy_eV_per_atom": 6.83, "band_gap_eV": 0.0, "states_at_fermi_level_per_eV_per_atom": 0.2, "unenhanced_sommerfeld_coefficient_mJ_per_K2_per_mol_of_atoms": 0.46, "density_g_per_cm3": 6.71, "volume_Å3_per_atom": 13.55, "magnetic_order": "none", "dimensions_of_bonding": 3, "is_polar": false, "nearest_neighbours_Å": {"Zr–N": 2.27, "Zr–P": 2.63}, "neighbours": {"Zr1": "3 N at 2.32 Å, 3 P at 2.63 Å and 10 Zr (3 at 3.17, 6 at 3.32 and 1 at 3.60 Å) [ZrN₃P₃ octahedron, angles 78 to 95°]", "Zr2": "6 N (3 at 2.27 and 3 at 2.35 Å) and 12 Zr (3 at 3.17, 3 at 3.31 and 6 at 3.32 Å) [ZrN₆ octahedron, angles 88 to 94°]", "P": "6 Zr at 2.63 Å", "N1": "6 Zr at 2.35 Å", "N2": "6 Zr (3 at 2.27 and 3 at 2.32 Å)"}, "lowest_mixture_of_other_formulas": [{"formula": "ZrN", "space_group": "P6_3/mmc", "share_of_atoms": 0.75, "formation_energy_eV_per_atom": -1.953, "structure_is_from": "our own calculations"}, {"formula": "ZrP", "space_group": "P6_3/mmc", "share_of_atoms": 0.25, "formation_energy_eV_per_atom": -1.557, "structure_is_from": "the Materials Project"}], "energy_above_that_mixture_meV_per_atom": 85}, "structure": {"cell": {"a": 3.322, "c": 22.679}, "sites": [["Zr", "4e", 0, 0, 0.1707], ["Zr", "4f", "1/3", "2/3", 0.0595], ["P", "2c", "1/3", "2/3", 0.25], ["N", "2a", 0, 0, 0], ["N", "4f", "1/3", "2/3", 0.6131]], "relaxed_in": "r²SCAN", "before_relaxation": {"source": "a calculated one from the Open Quantum Materials Database", "space_group": "P6_3/mmc", "cell": {"a": 3.323, "c": 22.806}, "sites": [["Zr", "4e", 0, 0, 0.1707], ["Zr", "4f", "1/3", "2/3", 0.0594], ["P", "2c", "1/3", "2/3", 0.25], ["N", "2a", 0, 0, 0], ["N", "4f", "1/3", "2/3", 0.6138]]}}, "notes_on_the_results": {"notes": ["Through its 3 P and 3 N, Zr1 shares a face with 1 Zr, edges with 9 Zr, and corners with 9 Zr (Zr–N/P–Zr 137 to 178°). Through its 6 N, Zr2 shares edges with 12 Zr, and corners with 6 Zr (Zr–N–Zr 178 to 180°).", "The ZrN in the mixture lies 16 meV per atom below a measured form, which is in space group Fm-3m (COD 1538058).", "No lower state came from starting with parallel spins.", "It has no gap, as the valence and conduction bands overlap, by at least 0.57 eV."]}, "run_times": {"relaxation_and_ground_state": ["The learned potential PET-MAD, first guess at the structure, which DFT may not use (16 atoms): 10 s on 4 vCPUs (AMD EPYC).", "r²SCAN single point, 4 runs (16 atoms): from 13 s (49 k-points, spin-polarised) to 31 s (242 k-points, spin-polarised, light settings) on 4 vCPUs (Intel Xeon), summing to 85 s.", "r²SCAN single point (16 atoms, 675 k-points): 12 s on 16 vCPUs (Intel Xeon).", "r²SCAN relaxation (16 atoms, 242 k-points, 6 steps): 16 s on 16 vCPUs (Intel Xeon).", "r²SCAN single point with band energies, 4 runs (16 atoms, 288 k-points): from 13 s (bands at 74 k-points) to 32 s (bands at 314 k-points) on 16 vCPUs (Intel Xeon), summing to 81 s.", "Together these used 35 vCPU-minutes."]}}